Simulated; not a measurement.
{"formula": "MgIn2S4", "space_group": "Imma", "property": "an insulator's gap by self-consistent GW, the same whatever the starting functional", "method": {"name": "QSGW, starting from the crystal as relaxed in r²SCAN", "program": "VASP 6.6.1; our DFT code", "as_run": ["QSGW, by VASP on top of our DFT code's G₀W₀, on the structure that r²SCAN relaxed in our DFT code, without spin–orbit coupling or phonons. Starting from HSE06, the levels and orbitals are iterated in both G and the screening."], "by_quantity": ["band gap, least direct gap: QSGW"], "in_general": "Quasiparticle self-consistent GW iterates the levels and orbitals until they reproduce themselves, so it doesn't depend on the starting functional. Its screening lacks the attraction between electrons and holes and is too weak, so its gaps were 0.55 eV wider than measured ones on average over 154 crystals (Großmann and colleagues, 2025). Spin–orbit coupling and phonons, which both narrow gaps, are left out. Our DFT code calculates the first step and VASP the further cycles. Our own scripts extrapolate the first step in plane waves and k-points, add the cycles' change, corrected for their coarse mesh, and interpolate onto denser bands.", "caveats": ["The real crystal is a cubic spinel that is mostly inverse, with Mg and In mixed on the octahedral sites. This is an ordered model of the wholly inverse one, in Imma, whose a and b axes lie at 45° to the cube's."]}, "notes": ["QSGW, by VASP on top of our DFT code's G₀W₀, on the structure that r²SCAN relaxed in our DFT code, without spin–orbit coupling or phonons. Starting from HSE06, the levels and orbitals are iterated in both G and the screening."], "values": {"band_gap_by_QSGW_in_eV": 2.67, "least_direct_gap_by_QSGW_in_eV": 2.69}, "structure": {"cell": {"a": 7.662, "b": 7.579, "c": 10.729}, "sites": [["Mg", "4a", 0, 0, 0], ["In", "4c", 0.25, 0.25, 0.25], ["In", "4e", 0, 0.25, 0.6152], ["S", "8h", 0, 0.0121, 0.2417], ["S", "8i", 0.2283, 0.25, 0.0083]], "relaxed_in": "r²SCAN", "starting_structure": "a guess, made by putting its elements into the structure of NiFe2O4 from the Materials Project"}, "notes_on_the_results": {"notes": ["Band gap by QSGW: 2.67 eV, indirect, from a point near k = (0, 0.5, 0) to Γ. The least direct gap is 2.69 eV, at Γ. Other k-points, in another valley or along a flat band, lie so near an edge in energy that whether the gap is direct is too close to tell. Taken at face value, the valence band is 0.03 eV lower at Γ than at a point near k = (0, 0.5, 0). Here k is in the reciprocal axes of the conventional cell.", "Between the two edge states HSE06 gives a gap of 1.98 eV, one step of GW from it gives 2.44 and QSGW gives 2.67.", "Spin–orbit coupling changes r²SCAN's gap by under 0.02 eV, which isn't included."], "on_the_method": {"caveats": ["The numerical error is about ±0.13 eV, its largest part from interpolating between the mesh's k-points."], "uncertainty_of_the_calculation": {"band gap": "0.13 eV"}}}, "run_times": {"this_calculation": ["Our DFT code, G₀W₀@HSE06 quasiparticle energies with their ground state (14 atoms, 2×2×2 k-mesh, 767 bands, 100 eV screening cutoff): 61 s on 4 vCPUs (AMD EPYC).", "Our DFT code, G₀W₀@HSE06 quasiparticle energies with their ground state, 2 runs (14 atoms, 767 bands, 100 eV screening cutoff): 24 s (16 k-points) and 60 s (32 k-points) on 16 vCPUs (AMD EPYC).", "Our DFT code, G₀W₀@r²SCAN quasiparticle energies with their ground state, 3 runs (14 atoms, 1 k-point): from 7 s (767 bands, 100 eV screening cutoff) to 21 s (1,575 bands, 165 eV screening cutoff) on 4 vCPUs (AMD EPYC), summing to 39 s.", "Our DFT code, G₀W₀@r²SCAN quasiparticle energies with their ground state (14 atoms, 1 k-point, 3,041 bands, 260 eV screening cutoff): 35 s on 16 vCPUs (Intel Xeon).", "Our DFT code, r²SCAN single point with band energies, 3 runs (14 atoms, 3×3×3 k-mesh, bands at 1 k-point): 5 s each on 4 vCPUs (AMD EPYC), summing to 15 s.", "Our DFT code, r²SCAN+SOC single point with band energies (14 atoms, 3×3×3 k-mesh, with a search for the band edges over many further k-points): 12 s on 16 vCPUs (AMD EPYC)."]}}